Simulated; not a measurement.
{"step": "HCO* → CO* + H*", "face": "C54-TiSi₂(111)", "about": "Part of a network of reactions for the thermal atomic layer deposition of TiSi2 on itself. The slab was cut from the crystal at rev-vdW-DF2's lattice (a = 4.805, b = 8.267, c = 8.541 Å), and is 6.9 Å thick, with its lowest 42% of atoms held and Si outermost. In rev-vdW-DF2 it had the lowest surface energy of 26 endings of 9 low-index faces that aren't polar, each in its smallest cell, at chemical potentials midway between those of the film's equilibria with its two neighbouring solids. In rev-vdW-DF2's tests of this slab with Cl, CO and an adatom, a finer k-mesh than the energies' moved an energy of adsorption by up to 0.01 eV (1.1%), a wider cell (where the site was the same) by 0.006 eV (0.5%), and more held layers by 0.04 eV (3.5%), where the percentages are of those energies' mean size. The film is taken to be this form of the crystal, though it may grow in another, or be amorphous.", "method": "Plane-wave PAW DFT in our DFT code. rev-vdW-DF2 made the structures and vibrations, from starts that learned potentials proposed, and r²SCAN+rVV10, optB88-vdW and RPBE are single points on those structures. optB88-vdW is close kin to rev-vdW-DF2, so their agreement shows little, and RPBE has no dispersion, so it binds large fragments too weakly. A star marks what is adsorbed. Each fragment is alone in its cell on a clean face, where a film that grows is crowded and rough. Energies are electronic, with no zero-point energy unless they say so. The slab is Ti24Si48, with its lowest 30 atoms held, in a cell of 1.36 nm² by 22.5 Å, with a dipole correction. Its k-mesh is 2×2 shifted for structures and 3×3 for energies, which are extrapolated from a Gaussian smearing of 0.2 eV. Each energy had a search for lower electronic states. rev-vdW-DF2's also tested for a magnet, and the other methods have spin only where it found one. Wavenumbers are with the slab held still, so by the reduced mass the stretch of a bond to one of its atoms is too low, by up to about half where that atom is much the lighter. Reactants and products are each at their lowest found, and apart, from runs that aren't among those timed here. Atoms count as bonded within 1.22 times the sum of their covalent radii plus 0.1 Å, and hollows of different stacking aren't told apart.", "search": "The learned potential PET-MAD began 18 scans and 40 guesses with the bonds half made, and refined the lowest, which it also tried at 24 other places. Another learned potential climbed from 32 copies of the lowest tops. DFT tried 1 of the lowest paths, and a lower one may exist. Moves between sites and conformers are taken to be faster than the step. One calculator jumped between all these structures, which is the likely cause of any warning on its trajectory's energy.", "known_errors": ["Against 15 barriers of small molecules on Ru, Rh, Ir and NiAl, derived from measurements (three are those of functionals that match molecular beams, one of them RPBE), the mean absolute error was 0.41 eV (46% of the mean size) in rev-vdW-DF2, 0.50 (55%) in r²SCAN+rVV10, 0.35 (39%) in optB88-vdW and 0.16 (18%) in RPBE. On average rev-vdW-DF2 put the 7 from the gas 0.56 eV (77%) too low, the 5 splittings on the surface 0.29 eV (31%) too low and the 3 recombinations 0.28 eV (22%) too high. In rev-vdW-DF2, 29 differences between them of over 0.2 eV (0.87 on average) were 58% off, and 86% had the right sign. So rev-vdW-DF2 missed our pass mark (0.2 eV and 25%, with differences under 50% off and 85% right in sign). RPBE met it. Trends between faces are barely tested. No measured case had a halogen, a precursor or a large ligand, or was on Mo or a silicide.", "A random 162 steps were searched again on PET-MAD alone, about three times as hard and from another seed. In rev-vdW-DF2 its top was over 0.1 eV lower (about 14% of a typical barrier) in 24, and that much higher in 11. Only 10 of the lower ones were converged saddles that lead to the products, and those were at most 0.5 eV lower.", "As a test of the program alone, VASP made r²SCAN+rVV10 single points on the same structures for 1099 steps of smaller fragments without spin. Its barriers differed from our DFT code's by a mean 0.004 eV (0.6% of their mean size), and by at most 0.03."], "outcome": "In DFT a rough band between a minimum of the reactants and one of the products showed no saddle above both, so the top is the highest minimum on it.", "top_above_the_reactants_eV": {"rev-vdW-DF2": 0.7, "r²SCAN+rVV10": 0.75, "optB88-vdW": 0.77, "RPBE": 0.51, "range": "0.26 eV, 38% of their mean size (0.07 eV without RPBE)"}, "reaction_energy_eV": {"rev-vdW-DF2": -0.15, "r²SCAN+rVV10": -0.13, "optB88-vdW": -0.13, "RPBE": -0.34, "range": "0.21 eV, 112% of their mean size (0.02 eV without RPBE)", "signs": "agree"}, "rates": {"about": "By transition-state theory, at kT/h over the highest in free energy of the top and the two sides, with no tunnelling, diffusion or count of equivalent paths. Where two fragments meet, a constant is per site, and is to be multiplied by both coverages. The adsorbate's atoms vibrate harmonically on a rigid slab, with imaginary modes and those under 50 cm⁻¹ raised to that, which understates the entropy of what is loosely bound.", "°C": [200, 300, 400], "forward": {"rev-vdW-DF2_zero_point_change_to_the_top_eV": -0.09, "rev-vdW-DF2_prefactor_over_the_top_at_300_°C_per_s": "1.1e+14", "log10_rate_constant_per_s": {"rev-vdW-DF2": [7.4, 8.7, 9.6], "r²SCAN+rVV10": [7.0, 8.3, 9.3], "optB88-vdW": [6.7, 8.1, 9.1], "RPBE": [9.5, 10.4, 11.1], "range": [2.8, 2.3, 2.0], "range_without_RPBE": [0.7, 0.6, 0.5]}}, "backward": {"rev-vdW-DF2_zero_point_change_to_the_top_eV": 0.02, "rev-vdW-DF2_prefactor_over_the_top_at_300_°C_per_s": "9.0e+12", "log10_rate_constant_per_s": {"rev-vdW-DF2": [3.7, 5.4, 6.5], "r²SCAN+rVV10": [3.4, 5.1, 6.3], "optB88-vdW": [3.1, 4.9, 6.2], "RPBE": [3.7, 5.4, 6.6], "range": [0.6, 0.5, 0.4], "range_without_RPBE": [0.6, 0.5, 0.3]}}}, "in_rev-vdW-DF2": {"apart": {"HCO*": "C to 1 Si and 1 Ti; O to 1 Si and 1 Ti", "CO*": "C to 1 Ti", "H*": "H to 1 Si and 1 Ti"}, "along_the_path": {"before": {"eV_against_the_top_on_the_structures_mesh": 0.0, "parting_C1–H2_Å": 1.28, "bonded": "C to 1 Si and 1 Ti; H to 1 Ti"}, "top": {"eV_against_the_top_on_the_structures_mesh": 0.0, "parting_C1–H2_Å": 1.28, "bonded": "C to 1 Si and 1 Ti; H to 1 Ti"}, "after": {"eV_against_the_top_on_the_structures_mesh": -0.33, "parting_C1–H2_Å": 2.31, "bonded": "C to 1 Ti; H to 1 Si and 2 Ti"}}, "at_the_top": {"bonds_to_the_slab_Å": {"C1–Ti(s)": [2.04], "C1–Si(s)": [2.33], "H2–Ti(s)": [1.84]}, "own_bonds_Å": {"C1–H2": 1.28, "C1–O3": 1.2}, "bader_charge_e": -0.67, "bader_charges_e": {"C1": 0.47, "H2": -0.06, "O3": -1.09}, "work_function_eV": {"clean": 4.68, "with_it": 4.88}, "d_band_centre_of_the_bonded_atoms_when_clean_eV": 1.13, "largest_move_of_a_slab_atom_Å": 0.18, "wavenumbers_cm-1": "74 92 326 372 459 498 1235 1622 1710", "structure_Å": "C1 0.00 0.00 0.91; H2 -0.01 1.28 0.90; O3 0.23 -0.54 1.96; Ti(s) -0.41 0.93 -0.86; Si(s) 1.52 -0.60 -0.74"}}, "run_times": ["a search for a fragment's poses with the learned potential PET-MAD (75 atoms): 181 s on 16 vCPUs (Intel Xeon).", "a search for a step's saddles with the learned potential PET-MAD (75 atoms): 1,103 s on 16 vCPUs (Intel Xeon).", "rev-vdW-DF2 search for a saddle and its ends in our DFT code, with the learned potential PET-MAD choosing the steps (75 atoms): 616 s on 16 vCPUs (AMD EPYC).", "rev-vdW-DF2 relaxation of a slab in our DFT code (72 atoms): 25 s on 16 vCPUs (AMD EPYC).", "rev-vdW-DF2 single point on a slab in our DFT code, with a search for lower electronic states, 3 runs (72 to 75 atoms): 15 to 188 s each on 16 vCPUs (AMD EPYC).", "r²SCAN+rVV10 single point on a slab in our DFT code, with a search for lower electronic states, 2 runs (72 to 75 atoms): 68 to 270 s each on 16 vCPUs (AMD EPYC, Intel Xeon).", "optB88-vdW single point on a slab in our DFT code, with a search for lower electronic states, 2 runs (72 to 75 atoms): 23 to 89 s each on 16 vCPUs (AMD EPYC).", "RPBE single point on a slab in our DFT code, with a search for lower electronic states, 2 runs (72 to 75 atoms): 31 to 34 s each on 16 vCPUs (AMD EPYC).", "searches for saddles and their ends with a learned potential, and not DFT (75 atoms): 20 s on one shared H100.", "rev-vdW-DF2 force constants of an adsorbate by finite differences in our DFT code (75 atoms): 171 s on 16 vCPUs (AMD EPYC)."]}